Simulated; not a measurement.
{"formula": "CoRh2Zn", "space_group": "P4/mmm", "property": "relaxed structure and formation energy", "method": {"name": "r²SCAN", "program": "dft", "known_error": "On magnetic metals in our tests, it missed measured formation enthalpies by 0.08 eV per atom and volumes by 2% on average. Its competing phases and elements may have used one too. Put on one zero, their energies agreed within 0.13 meV per atom in nine of ten, but about one magnetic run in fifty ended in another state."}, "notes": ["The hull is built from a list of measured and predicted phases of these elements, in the same method. Most of those were relaxed by a learned potential and then loosely by DFT, which in a few left the potential's cell as it was.", "In our tests the cohesive energies of 22 transition metals missed by 0.4 eV per atom on average, and a compound carries its elements' errors in proportion.", "The states at the Fermi level are averaged over about 0.1 eV.", "The formation energy is relative to ferromagnetic fcc Co (lower in r²SCAN than its usual form), fcc Rh and hcp Zn.", "r²SCAN puts the magnetic metals Cr, Fe and Co too low in energy beside many of their compounds, so one that has been made can seem unstable, most of all where that element is among its competing phases. In our tests, the formation energies of CoSb, Co₂P, Zr₂Co, HfCo₂, FeGe, FeSi and Cr₃Si lay about 0.1 to 0.2 eV per atom above measured ones, but those of Pt's alloys with Cr or Fe (CrPt₃, FePt, FePt₃ and Fe₃Pt) lay about as far below.", "The calculation leaves out spin–orbit coupling, which is strong on Rh, and can change or remove the moments, and with them the order and any gap.", "r²SCAN can give a metal moments that are too large, or that the real one lacks, and can choose the wrong order."], "caution": "Some of these results are doubtful; see the notes after them.", "values": {"formation_energy_eV_per_atom": -0.216, "energy_above_hull_meV_per_atom": 16, "cohesive_energy_eV_per_atom": 4.49, "band_gap_eV": 0.0, "states_at_fermi_level_per_eV_per_atom": 0.62, "unenhanced_sommerfeld_coefficient_mJ_per_K2_per_mol_of_atoms": 1.45, "density_g_per_cm3": 10.39, "volume_Å3_per_atom": 13.19, "magnetic_order": "ferromagnetic", "kind_of_order_is_decided_in_this_method": true, "net_moment_μB_per_formula_unit": 3.85, "dimensions_of_bonding": 3, "is_polar": false, "nearest_neighbours_Å": {"Co–Rh": 2.56, "Rh–Zn": 2.6}, "neighbours": {"Co": "8 Rh at 2.56 Å, 2 Zn at 2.96 Å and 4 Co at 2.99 Å", "Rh": "4 Co at 2.56 Å, 4 Zn at 2.60 Å and 6 Rh (1 at 2.88, 4 at 2.99 and 1 at 3.04 Å)", "Zn": "8 Rh at 2.60 Å, 2 Co at 2.96 Å and 4 Zn at 2.99 Å"}, "lowest_mixture_of_other_formulas": [{"formula": "RhZn", "space_group": "Pm-3m", "share_of_atoms": 0.5, "formation_energy_eV_per_atom": -0.436, "structure_is_from": "the Materials Project"}, {"formula": "Co7Rh6", "space_group": "R-3m", "share_of_atoms": 0.464, "formation_energy_eV_per_atom": -0.029, "structure_is_from": "our own calculations"}, {"formula": "Rh", "share_of_atoms": 0.036}], "energy_above_that_mixture_meV_per_atom": 16}, "structure": {"cell": {"a": 2.985, "c": 5.922}, "sites": [["Co", "1a", 0, 0, 0], ["Rh", "2h", 0.5, 0.5, 0.2434], ["Zn", "1b", 0, 0, 0.5]], "relaxed_in": "r²SCAN", "before_relaxation": {"source": "a calculated one from the Alexandria database", "space_group": "P4/mmm", "cell": {"a": 2.931, "c": 6.25}, "sites": [["Co", "1a", 0, 0, 0], ["Rh", "2h", 0.5, 0.5, 0.2438], ["Zn", "1b", 0, 0, 0.5]]}}, "notes_on_the_results": {"notes": ["DFT reaches this structure both by itself and after a learned potential has taken the relaxation's first steps. No distortion of lower symmetry was looked for, except any that an order of spins or orbitals brings, so the crystal may be unstable against one.", "Another structure of this formula, one built by analogy with a form of FeRh₂Zn, in space group Fm-3m, lies 2 meV per atom above the crystal, which counts as a tie, and has nearly the same volume."]}, "run_times": {"relaxation_and_ground_state": ["The learned potential PET-OMat, first guess at the structure, which DFT may not use (4 atoms): 9 s on 4 vCPUs (AMD EPYC).", "r²SCAN single point, 12 runs: from 7 s (4 atoms, 800 k-points, light settings) to 26 s (16 atoms, 200 k-points, spin-polarised, light settings) on 4 vCPUs (AMD EPYC), summing to 2.9 min.", "r²SCAN single point, 2 runs (16 atoms, spin-polarised): 19 s (256 k-points, light settings) and 22 s (576 k-points) on 16 vCPUs (AMD EPYC).", "r²SCAN relaxation, 3 runs (4 atoms, spin-polarised): from 14 s (294 k-points, 5 steps) to 24 s (726 k-points, 9 steps) on 4 vCPUs (AMD EPYC), summing to 54 s.", "r²SCAN relaxation, 4 runs (spin-polarised): from 10 s (8 atoms, 392 k-points, 5 steps) to 19 s (16 atoms, 196 k-points, 5 steps) on 16 vCPUs (AMD EPYC), summing to 59 s.", "r²SCAN single point (4 atoms, 800 k-points, spin-polarised, light settings): 19 s on 4 vCPUs (AMD EPYC).", "r²SCAN single point with band energies (4 atoms, 3,872 k-points, bands at 364 k-points, spin-polarised): 15 s on 16 vCPUs (AMD EPYC).", "Together these used 48 vCPU-minutes."]}}